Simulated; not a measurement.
{"formula": "RhSb3", "space_group": "Im-3", "property": "Seebeck coefficient against doping and temperature", "of": {"carriers": "holes"}, "method": {"name": "Boltzmann equation at a constant relaxation time, on HSE06's bands with spin–orbit coupling, as our own script fitted them to its levels and r²SCAN's", "program": "The DFT code and BoltzTraP2 26.3.1", "known_error": "In our tests on five undoped semimetals at 300 K, it had the wrong sign in two, and missed the measured coefficients by 8 to 79 μV/K, while it gave another, Fe₂VAl, a false gap of about 1 eV. In later tests with the DFT code on ScAs and WSi₂, whose bands overlap by over 1 eV, it had the right signs, and missed their small coefficients by up to 7 μV/K. In our tests on 16 doped crystals with gaps under 1 eV in r²SCAN, it missed 66 measured coefficients by 20 μV/K in the median, and nine in ten by under 70."}, "notes": ["BoltzTraP2 interpolated the bands from 131 k-points that symmetry leaves distinct, and misses further points near the edges by about 3 meV.", "In an intermetallic compound of a transition metal, HSE06 can make the gap far too wide.", "The undoped values hang on the gap, and the coefficient above all on the assumption that electrons and holes have the same relaxation time.", "Each mass is that of one parabolic band with as many holes and the same conductivity or Seebeck coefficient. Those are of the holes alone, and count the undoped crystal's own among them.", "While one sign of carrier conducts, the coefficient depends on how the relaxation time changes with energy, and not on its length. The second set of values has scattering in proportion to the density of states, which in doped crystals missed measurements by more, nearly always falling short, and sometimes had the wrong sign.", "Doping only moves the Fermi level in the static crystal's bands, which is crude at 10²¹ per cm³. Phonon drag and polarons are left out, and whether the crystal can be so doped or so heated isn't calculated."], "caution": "Some of these results are doubtful; see the notes after them.", "structure": {"cell": {"a": 9.311}, "sites": [["Rh", "8c", 0.25, 0.25, 0.25], ["Sb", "24g", 0, 0.1543, 0.3397]], "relaxed_in": "r²SCAN", "starting_structure": "a measured one from the Crystallography Open Database"}, "values": {"net_doping_per_cm3": [1e+18, 1e+19, 1e+20, 1e+21], "seebeck_coefficient_microvolt_per_K": {"300 K": [113, 51, null, null], "600 K": [91, 98, null, null], "900 K": [67, 96, null, null]}, "seebeck_coefficient_with_scattering_by_density_of_states_microvolt_per_K": {"300 K": [32, 0, null, null], "600 K": [45, 10, null, null], "900 K": [34, 21, null, null]}, "conductivity_over_relaxation_time_1e18_per_ohm_m_s": {"300 K": [0.46, 2.4, null, null], "600 K": [0.95, 2.3, null, null], "900 K": [2.2, 2.8, null, null]}, "undoped_seebeck_coefficient_microvolt_per_K": {"300 K": 116, "600 K": 76, "900 K": 62}, "undoped_seebeck_coefficient_with_scattering_by_density_of_states_microvolt_per_K": {"300 K": 134, "600 K": 52, "900 K": 35}, "undoped_conductivity_over_relaxation_time_1e18_per_ohm_m_s": {"300 K": 0.11, "600 K": 0.86, "900 K": 2.2}, "undoped_carriers_of_each_sign_per_cm3": {"300 K": 1.6e+17, "600 K": 2.5e+18, "900 K": 9.4e+18}, "fermi_level_below_the_valence_band_top_eV": {"300 K": [0.08, 0.24, null, null], "600 K": [0.11, 0.22, null, null], "900 K": [0.18, 0.23, null, null]}, "conductivity_mass_in_electron_masses": {"300 K": [0.062, 0.12, null, null], "600 K": [0.096, 0.13, null, null], "900 K": [0.14, 0.16, null, null]}, "seebeck_mass_in_electron_masses": {"300 K": [0.043, 0.08, null, null], "600 K": [0.064, 0.086, null, null], "900 K": [0.094, 0.1, null, null]}, "highest_power_factor_over_relaxation_time_1e10_W_per_m_K2_s": {"300 K": 0.63, "600 K": 2.4, "900 K": 5.4}, "doping_at_that_power_factor_per_cm3": {"300 K": 3e+19, "600 K": 4e+19, "900 K": 8e+19}, "seebeck_coefficient_at_that_power_factor_microvolt_per_K": {"300 K": 34, "600 K": 66, "900 K": 77}, "with_a_coefficient_of_at_least_100_microvolt_per_K": {"highest_power_factor_over_relaxation_time_1e10_W_per_m_K2_s": {"300 K": 0.6, "600 K": 2.1, "900 K": 4.2}, "doping_at_that_power_factor_per_cm3": {"300 K": 1e+18, "600 K": 9e+18, "900 K": 3e+19}, "seebeck_coefficient_at_that_power_factor_microvolt_per_K": {"300 K": 101, "600 K": 100, "900 K": 100}}, "gap_of_these_bands_eV": 0.09}, "ground_state": {"method": "r²SCAN", "program": "dft", "energy_above_hull_meV_per_atom": 0, "magnetic_order": "none"}, "notes_on_the_results": {"notes": ["The bands are r²SCAN's, corrected by a fit to HSE06's own levels at 45 k-points. Near the edges the fit misses a point that is left out of it by about 18 meV, on average.", "The bands have a gap of 0.09 eV, against next to no gap or overlap in r²SCAN with spin–orbit coupling. A narrow gap or an overlap can change much with the method, and these results with it. HSE06 was made self-consistent on a thin k-mesh, which can widen a narrow gap by about 0.05 eV.", "Within 0.3 eV of their top, the valence bands have maxima at Γ (one valley). Near the conduction band's bottom the fit misses one of HSE06's own levels by 36 meV.", "If the real crystal has a gap, even HSE06 may leave it too narrow or closed, since the structure was relaxed without one, which can move the bonds that set it.", "The undoped crystal's own electrons and holes change the coefficient by 10 μV/K or more up to 10¹⁸ per cm³ at 600 K and up to 10¹⁹ at 900 K, and the second set's often at heavier doping and lower temperature too. Those values hang on the gap, and on giving electrons and holes the same relaxation time.", "A null Seebeck coefficient at one doping is where the Fermi level would lie over 0.5 eV beyond the gap, which wasn't calculated.", "The highest power factor is sought among the dopings of 10¹⁷ to 10²¹ per cm³ that give the coefficient the carriers' own sign, and leave the Fermi level within 0.5 eV of the gap. At 900 K it is still rising at one of those limits. At 300, 600 and 900 K its coefficient is under 100 μV/K in size, so the carriers' own conduction of heat would leave a poor thermoelectric.", "The remaining notes are on the crystal's structure and ground state.", "The ground state's bands, in r²SCAN, touch or overlap only slightly, and that functional can close a real gap."]}, "run_times": {"this_property": ["r²SCAN+SOC single point with band energies, 7 runs (16 atoms, 5×5×5 k-mesh): from 24 s (bands at 11 k-points) to 50 s (bands at 33 k-points) on 16 vCPUs (AMD EPYC), summing to 4.1 min.", "Gaussian-process model of a hybrid's correction to the bands, 4 runs: 1 s each on 4 vCPUs (AMD EPYC), summing to 4 s.", "HSE06+SOC single point with band energies, 6 runs (16 atoms, 2×2×2 k-mesh, light settings): from 79 s (bands at 6 k-points) to 1.7 min (bands at 9 k-points) on 32 vCPUs (AMD EPYC), summing to 8.5 min.", "BoltzTraP2, band interpolation and Boltzmann transport (16 atoms, 8 bands, 131 irreducible k-points): 5 s on 4 vCPUs (AMD EPYC).", "BoltzTraP2, band interpolation and search for valleys (16 atoms, 8 bands, 131 irreducible k-points): 5 s on 4 vCPUs (AMD EPYC).", "Together these used 5.7 vCPU-hours."]}}